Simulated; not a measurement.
{"formula": "BaSr3N2H2", "space_group": "Cm", "property": "electric field gradients and quadrupole couplings", "method": {"name": "r²SCAN", "program": "dft", "known_error": "In our tests on 74 crystals, 83 quadrupole couplings of various elements lay typically 10% from the measured ones, and within 25% four times in five, though small ones can be far off."}, "notes": ["The gradients are for atoms at rest. Vzz is the tensor's principal value of largest size. A coupling is the size of eQVzz/h, for the isotope's tabulated quadrupole moment Q (Stone, IAEA, INDC(NDS)-0833, 2021). A site's number counts its element's sites in the structure's order.", "Our tests had no ²H, and no ¹⁴N in a molecule. Where water or a CH₃, NH₃ or NH₄ group turns, a measured coupling is an average, and can be far smaller.", "The remaining notes are on the crystal's structure and ground state.", "The gap in r²SCAN is typically 20 to 30% too narrow, by our tests."], "caution": "Some of these results are doubtful; see the notes after them.", "values": {"sites": {"Ba": {"Vzz_1e21_V_per_m2": -4.57, "asymmetry": 0.09, "isotope": "137Ba", "quadrupole_coupling_size_MHz": 26.1, "highest_NQR_line_MHz": 13.1}, "Sr1": {"Vzz_1e21_V_per_m2": 6.02, "asymmetry": 0.02, "isotope": "87Sr", "quadrupole_coupling_size_MHz": 44.4, "highest_NQR_line_MHz": 7.39}, "Sr2": {"Vzz_1e21_V_per_m2": 3.41, "asymmetry": 0.76, "isotope": "87Sr", "quadrupole_coupling_size_MHz": 25.1, "highest_NQR_line_MHz": 3.99}, "Sr3": {"Vzz_1e21_V_per_m2": 3.6, "asymmetry": 0.09, "isotope": "87Sr", "quadrupole_coupling_size_MHz": 26.6, "highest_NQR_line_MHz": 4.43}, "N1": {"Vzz_1e21_V_per_m2": 0.97, "asymmetry": 0.56, "Vzz_axis": "at 53° to its shortest bond (to Sr)", "isotope": "14N", "quadrupole_coupling_size_MHz": 0.482, "highest_NQR_line_MHz": 0.429}, "N2": {"Vzz_1e21_V_per_m2": 1.24, "asymmetry": 0.42, "Vzz_axis": "at 69° to its shortest bond (to Sr)", "isotope": "14N", "quadrupole_coupling_size_MHz": 0.613, "highest_NQR_line_MHz": 0.525}, "H1": {"Vzz_1e21_V_per_m2": -0.036, "asymmetry": 0.83, "isotope": "2H", "quadrupole_coupling_size_MHz": 0.0025, "highest_NQR_line_MHz": 0.0024}, "H2": {"Vzz_1e21_V_per_m2": 0.044, "asymmetry": 0.38, "isotope": "2H", "quadrupole_coupling_size_MHz": 0.003, "highest_NQR_line_MHz": 0.0026}}}, "structure": {"cell": {"a": 13.107, "b": 3.845, "c": 6.686, "beta": 100}, "sites": [["Ba", "2a", 0, 0, 0], ["Sr", "2a", 0.2195, 0, 0.7386], ["Sr", "2a", 0.507, 0, 0.5016], ["Sr", "2a", 0.7205, 0, 0.2436], ["N", "2a", 0.1113, 0, 0.3752], ["N", "2a", 0.6162, 0, 0.869], ["H", "2a", 0.3501, 0, 0.1414], ["H", "2a", 0.8573, 0, 0.6011]], "relaxed_in": "r²SCAN", "starting_structure": "a calculated one, made by putting other elements into a structure from the Materials Project or the Crystallography Open Database and relaxing it with the learned potential PET-OMat"}, "ground_state": {"method": "r²SCAN", "program": "dft", "energy_above_hull_meV_per_atom": 11, "magnetic_order": "none"}, "notes_on_the_results": {"notes": ["By Löwdin's projections, N1's p orbital along the axis of Vzz holds 1.39 electrons, and the two across it 1.41 each on average; N2's p orbital along the axis of Vzz holds 1.38 electrons, and the two across it 1.40 each on average. These counts move charge from anions to cations, so they compare only between sites with like neighbours, and to about 0.03 electron. In our tests an imbalance of under 0.2 electron followed the gradient poorly.", "Where the asymmetry is near 1, Vzz's sign and axis say little."]}, "run_times": {"this_property": ["r²SCAN single point with electric field gradients (8 atoms, 240 k-points): 18 s on 4 vCPUs (Intel Xeon).", "r²SCAN single point (8 atoms, 240 k-points): 27 s on 4 vCPUs (Intel Xeon).", "Together these used 3.0 vCPU-minutes."]}}